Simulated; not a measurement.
{"series": "Responses to fields and strains: AlN with 4 X on cation sites and 2 Ta on cation sites, in a cell of 48 formula units, stress-free", "what_changes": "the element X", "about": "These values are gathered from the members' own records, and the series may have further members that aren't given here. A pair of members is compared in the methods that have both. The methods disagree on it if two put it in opposite orders, each by more than any stated margin, and it's otherwise too close to tell if one is within that margin. Signs are counted likewise. A percentage is null where the mean size is within the margin. Agreement between methods doesn't show that they're right.", "quantities": [{"quantity": "the wurtzite phase's static permittivity along c", "methods_and_checks": ["DFT, for one domain at 0 K, from structures that the learned potential PET-MAD proposed. Each functional has its own relaxations. Against measurements, the static permittivity of stress-free cells in r²SCAN+rVV10 had errors of −35 to +15% (9 values) in AlN and its alloys."], "members": [{"member": "Mg", "r²SCAN+rVV10": 9.8, "r²SCAN": 9.81, "PBEsol": 10.51, "LDA": 10.26, "HSE06": 9.8}, {"member": "Ca", "r²SCAN+rVV10": 10.22, "r²SCAN": 10.24, "PBEsol": 10.97, "LDA": 10.73, "HSE06": 10.18}, {"member": "Zn", "r²SCAN+rVV10": 9.94, "r²SCAN": 9.97, "PBEsol": 10.67, "LDA": 10.4, "HSE06": 9.94}], "agreement": {"margin": 0.05, "all methods": {"on_each_member's_sign": {"agree": 3, "disagree": 0}, "on_each_pair's_order": {"agree": 3, "disagree": 0}}, "r²SCAN against r²SCAN+rVV10": {"on_each_member's_sign": {"agree": 3, "disagree": 0}, "on_each_pair's_order": {"agree": 3, "disagree": 0}, "mean_difference": 0.02, "mean_absolute_difference_as_percent_of_the_mean_size": 0.2, "mean_absolute_difference_in_changes_between_members_as_percent_of_their_mean_size": 4.8}, "PBEsol against r²SCAN+rVV10": {"on_each_member's_sign": {"agree": 3, "disagree": 0}, "on_each_pair's_order": {"agree": 3, "disagree": 0}, "mean_difference": 0.73, "mean_absolute_difference_as_percent_of_the_mean_size": 7.3, "mean_absolute_difference_in_changes_between_members_as_percent_of_their_mean_size": 9.5}, "LDA against r²SCAN+rVV10": {"on_each_member's_sign": {"agree": 3, "disagree": 0}, "on_each_pair's_order": {"agree": 3, "disagree": 0}, "mean_difference": 0.477, "mean_absolute_difference_as_percent_of_the_mean_size": 4.8, "mean_absolute_difference_in_changes_between_members_as_percent_of_their_mean_size": 11.9}, "HSE06 against r²SCAN+rVV10": {"on_each_member's_sign": {"agree": 3, "disagree": 0}, "on_each_pair's_order": {"agree": 3, "disagree": 0}, "mean_difference": -0.0133, "mean_absolute_difference_as_percent_of_the_mean_size": 0.1, "mean_absolute_difference_in_changes_between_members_as_percent_of_their_mean_size": 9.5}}}, {"quantity": "the wurtzite phase's e33, in C/m²", "methods_and_checks": ["DFT, for one domain at 0 K, from structures that the learned potential PET-MAD proposed. Each functional has its own relaxations. Against measurements, the constants e of stress-free cells in r²SCAN+rVV10 had errors of −13 to +24% (14 values) in AlN and its alloys."], "members": [{"member": "Mg", "r²SCAN+rVV10": 1.71, "r²SCAN": 1.65, "PBEsol": 1.78, "LDA": 1.87, "HSE06": 1.73}, {"member": "Ca", "r²SCAN+rVV10": 1.69, "r²SCAN": 1.63, "PBEsol": 1.77, "LDA": 1.86, "HSE06": 1.69}, {"member": "Zn", "r²SCAN+rVV10": 1.58, "r²SCAN": 1.52, "PBEsol": 1.66, "LDA": 1.74, "HSE06": 1.6}], "agreement": {"margin": 0.015, "all methods": {"on_each_member's_sign": {"agree": 3, "disagree": 0}, "on_each_pair's_order": {"agree": 2, "disagree": 0, "too_close_to_tell": 1}}, "r²SCAN against r²SCAN+rVV10": {"on_each_member's_sign": {"agree": 3, "disagree": 0}, "on_each_pair's_order": {"agree": 3, "disagree": 0}, "mean_difference": -0.06, "mean_absolute_difference_as_percent_of_the_mean_size": 3.6, "mean_absolute_difference_in_changes_between_members_as_percent_of_their_mean_size": 0.0}, "PBEsol against r²SCAN+rVV10": {"on_each_member's_sign": {"agree": 3, "disagree": 0}, "on_each_pair's_order": {"agree": 2, "disagree": 0, "too_close_to_tell": 1}, "mean_difference": 0.0767, "mean_absolute_difference_as_percent_of_the_mean_size": 4.6, "mean_absolute_difference_in_changes_between_members_as_percent_of_their_mean_size": 7.7}, "LDA against r²SCAN+rVV10": {"on_each_member's_sign": {"agree": 3, "disagree": 0}, "on_each_pair's_order": {"agree": 2, "disagree": 0, "too_close_to_tell": 1}, "mean_difference": 0.163, "mean_absolute_difference_as_percent_of_the_mean_size": 9.8, "mean_absolute_difference_in_changes_between_members_as_percent_of_their_mean_size": 7.7}, "HSE06 against r²SCAN+rVV10": {"on_each_member's_sign": {"agree": 3, "disagree": 0}, "on_each_pair's_order": {"agree": 3, "disagree": 0}, "mean_difference": 0.0133, "mean_absolute_difference_as_percent_of_the_mean_size": 0.8, "mean_absolute_difference_in_changes_between_members_as_percent_of_their_mean_size": 15.4}}}, {"quantity": "the wurtzite phase's d33 with its plane clamped, in pm/V", "methods_and_checks": ["DFT, for one domain at 0 K, from structures that the learned potential PET-MAD proposed. Each functional has its own relaxations. Against measurements, the constants d of stress-free cells in r²SCAN+rVV10 had errors of −22 to +28% (9 values) in AlN and its alloys."], "members": [{"member": "Mg", "r²SCAN+rVV10": 5.23, "r²SCAN": 5.05, "PBEsol": 5.96, "LDA": 5.99, "HSE06": 5.35}, {"member": "Ca", "r²SCAN+rVV10": 5.59, "r²SCAN": 5.39, "PBEsol": 6.4, "LDA": 6.46, "HSE06": 5.67}, {"member": "Zn", "r²SCAN+rVV10": 4.56, "r²SCAN": 4.39, "PBEsol": 5.19, "LDA": 5.22, "HSE06": 4.67}], "agreement": {"margin": 0.05, "all methods": {"on_each_member's_sign": {"agree": 3, "disagree": 0}, "on_each_pair's_order": {"agree": 3, "disagree": 0}}, "r²SCAN against r²SCAN+rVV10": {"on_each_member's_sign": {"agree": 3, "disagree": 0}, "on_each_pair's_order": {"agree": 3, "disagree": 0}, "mean_difference": -0.183, "mean_absolute_difference_as_percent_of_the_mean_size": 3.6, "mean_absolute_difference_in_changes_between_members_as_percent_of_their_mean_size": 2.9}, "PBEsol against r²SCAN+rVV10": {"on_each_member's_sign": {"agree": 3, "disagree": 0}, "on_each_pair's_order": {"agree": 3, "disagree": 0}, "mean_difference": 0.723, "mean_absolute_difference_as_percent_of_the_mean_size": 14.1, "mean_absolute_difference_in_changes_between_members_as_percent_of_their_mean_size": 17.5}, "LDA against r²SCAN+rVV10": {"on_each_member's_sign": {"agree": 3, "disagree": 0}, "on_each_pair's_order": {"agree": 3, "disagree": 0}, "mean_difference": 0.763, "mean_absolute_difference_as_percent_of_the_mean_size": 14.9, "mean_absolute_difference_in_changes_between_members_as_percent_of_their_mean_size": 20.4}, "HSE06 against r²SCAN+rVV10": {"on_each_member's_sign": {"agree": 3, "disagree": 0}, "on_each_pair's_order": {"agree": 3, "disagree": 0}, "mean_difference": 0.103, "mean_absolute_difference_as_percent_of_the_mean_size": 2.0, "mean_absolute_difference_in_changes_between_members_as_percent_of_their_mean_size": 3.9}}}, {"quantity": "the wurtzite phase's thickness coupling kt², in %", "methods_and_checks": ["DFT, for one domain at 0 K, from structures that the learned potential PET-MAD proposed. Each functional has its own relaxations. Against measurements, the coupling of stress-free cells in r²SCAN+rVV10 had errors of −4 to +94% (7 values) in AlN and its alloys."], "members": [{"member": "Mg", "r²SCAN+rVV10": 9.3, "r²SCAN": 8.8, "PBEsol": 10.2, "LDA": 11.0, "HSE06": 9.6}, {"member": "Ca", "r²SCAN+rVV10": 9.4, "r²SCAN": 8.8, "PBEsol": 10.4, "LDA": 11.2, "HSE06": 9.6}, {"member": "Zn", "r²SCAN+rVV10": 7.6, "r²SCAN": 7.0, "PBEsol": 8.4, "LDA": 9.0, "HSE06": 7.8}], "agreement": {"margin": 0.15, "all methods": {"on_each_member's_sign": {"agree": 3, "disagree": 0}, "on_each_pair's_order": {"agree": 2, "disagree": 0, "too_close_to_tell": 1}}, "r²SCAN against r²SCAN+rVV10": {"on_each_member's_sign": {"agree": 3, "disagree": 0}, "on_each_pair's_order": {"agree": 2, "disagree": 0, "too_close_to_tell": 1}, "mean_difference": -0.567, "mean_absolute_difference_as_percent_of_the_mean_size": 6.5, "mean_absolute_difference_in_changes_between_members_as_percent_of_their_mean_size": 5.6}, "PBEsol against r²SCAN+rVV10": {"on_each_member's_sign": {"agree": 3, "disagree": 0}, "on_each_pair's_order": {"agree": 2, "disagree": 0, "too_close_to_tell": 1}, "mean_difference": 0.9, "mean_absolute_difference_as_percent_of_the_mean_size": 10.3, "mean_absolute_difference_in_changes_between_members_as_percent_of_their_mean_size": 11.1}, "LDA against r²SCAN+rVV10": {"on_each_member's_sign": {"agree": 3, "disagree": 0}, "on_each_pair's_order": {"agree": 2, "disagree": 0, "too_close_to_tell": 1}, "mean_difference": 1.63, "mean_absolute_difference_as_percent_of_the_mean_size": 18.6, "mean_absolute_difference_in_changes_between_members_as_percent_of_their_mean_size": 22.2}, "HSE06 against r²SCAN+rVV10": {"on_each_member's_sign": {"agree": 3, "disagree": 0}, "on_each_pair's_order": {"agree": 2, "disagree": 0, "too_close_to_tell": 1}, "mean_difference": 0.233, "mean_absolute_difference_as_percent_of_the_mean_size": 2.7, "mean_absolute_difference_in_changes_between_members_as_percent_of_their_mean_size": 5.6}}}, {"quantity": "the wurtzite phase's C33, in GPa", "methods_and_checks": ["DFT, for one domain at 0 K, from structures that the learned potential PET-MAD proposed. Each functional has its own relaxations. Against measurements, the stiffness of stress-free cells in r²SCAN+rVV10 had errors of −16 to +14% (19 values) in AlN and its alloys."], "members": [{"member": "Mg", "r²SCAN+rVV10": 327.0, "r²SCAN": 327.0, "PBEsol": 299.0, "LDA": 312.0, "HSE06": 323.0}, {"member": "Ca", "r²SCAN+rVV10": 302.0, "r²SCAN": 302.0, "PBEsol": 276.0, "LDA": 287.0, "HSE06": 299.0}, {"member": "Zn", "r²SCAN+rVV10": 347.0, "r²SCAN": 347.0, "PBEsol": 319.0, "LDA": 334.0, "HSE06": 342.0}], "agreement": {"margin": 1.5, "all methods": {"on_each_member's_sign": {"agree": 3, "disagree": 0}, "on_each_pair's_order": {"agree": 3, "disagree": 0}}, "r²SCAN against r²SCAN+rVV10": {"on_each_member's_sign": {"agree": 3, "disagree": 0}, "on_each_pair's_order": {"agree": 3, "disagree": 0}, "mean_difference": 0.0, "mean_absolute_difference_as_percent_of_the_mean_size": 0.0, "mean_absolute_difference_in_changes_between_members_as_percent_of_their_mean_size": 0.0}, "PBEsol against r²SCAN+rVV10": {"on_each_member's_sign": {"agree": 3, "disagree": 0}, "on_each_pair's_order": {"agree": 3, "disagree": 0}, "mean_difference": -27.3, "mean_absolute_difference_as_percent_of_the_mean_size": 8.4, "mean_absolute_difference_in_changes_between_members_as_percent_of_their_mean_size": 4.4}, "LDA against r²SCAN+rVV10": {"on_each_member's_sign": {"agree": 3, "disagree": 0}, "on_each_pair's_order": {"agree": 3, "disagree": 0}, "mean_difference": -14.3, "mean_absolute_difference_as_percent_of_the_mean_size": 4.4, "mean_absolute_difference_in_changes_between_members_as_percent_of_their_mean_size": 4.4}, "HSE06 against r²SCAN+rVV10": {"on_each_member's_sign": {"agree": 3, "disagree": 0}, "on_each_pair's_order": {"agree": 3, "disagree": 0}, "mean_difference": -4.0, "mean_absolute_difference_as_percent_of_the_mean_size": 1.2, "mean_absolute_difference_in_changes_between_members_as_percent_of_their_mean_size": 4.4}}}]}